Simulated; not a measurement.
{"formula": "La2CrB10", "space_group": "Pbam", "property": "Bader charges", "method": {"name": "r²SCAN, with Bader's analysis of the density", "program": "our DFT code", "known_error": "In our tests on over 100 crystals, our DFT code's and VASP's mean charges of an element differed by 0.01 e in the median, and by about 0.3 e at most, in perchlorates, where our DFT code's match a calculation with all the electrons."}, "notes": ["Sites are numbered by element in the order of the structure's list, and are given only where an element's atoms differ by 0.05 e or more.", "A Bader charge is not an oxidation state: in a salt it's usually smaller, and in an alloy it also counts how the atoms share the space.", "Our own script averages the atoms' charges, and gives any maximum of the density on a bond between two like atoms of a non-metal or metalloid to those atoms.", "Electrons between the atoms, as in an electride, count as an atom's unless the density has a maximum there.", "The remaining notes are on the crystal's structure and ground state.", "r²SCAN puts the magnetic metals Cr, Fe and Co too low in energy beside many of their compounds, so one that has been made can seem unstable, most of all where that element is among its competing phases.", "r²SCAN can give a metal moments that are too large, or that the real one lacks, and can choose the wrong order."], "structure": {"cell": {"a": 5.784, "b": 11.512, "c": 4.234}, "sites": [["La", "4g", 0.2033, 0.3633, 0], ["Cr", "2b", 0, 0, 0.5], ["B", "4h", 0.0532, 0.191, 0.5], ["B", "4h", 0.1223, 0.5424, 0.5], ["B", "4h", 0.1415, 0.6969, 0.5], ["B", "8i", 0.2169, 0.1171, 0.2016]], "relaxed_in": "r²SCAN", "starting_structure": "a calculated one from the Alexandria database"}, "values": {"mean_charges_e": {"La": 1.72, "Cr": 0.85, "B": -0.43}, "charges_of_unlike_sites_e": {"B1": -0.45, "B2": -0.46, "B3": -0.36, "B4": -0.44}, "mean_basin_volumes_Å3": {"La": 19.1, "Cr": 10.8, "B": 9.2}}, "ground_state": {"method": "r²SCAN", "program": "our DFT code", "energy_above_hull_meV_per_atom": 35, "magnetic_order": "antiferromagnetic"}, "run_times": {"this_property": ["Our DFT code, r²SCAN single point with Bader charges (52 atoms, 144 k-points, spin-polarised): 2.3 min on 16 vCPUs (AMD EPYC)."]}}